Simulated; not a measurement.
{"material": "amorphous Si₄₇Te₅₃", "family": "selector and phase-change alloys", "design": {"base": "Te", "second": "Si", "second_percent": 47, "third": null, "third_percent": 0, "fourth": null, "fourth_percent": 0}, "nominal_atomic_percent": {"Si": 47.0, "Te": 53.0}, "method": "One cell of this glass, which learned potentials quenched from the melt and DFT then relaxed. One cell's values scatter about the glass's. The melts were cooled under a load, which was chosen to bring six trial glasses near their measured densities. So fast a quench leaves more disorder than a real glass has, and the composition may really crystallise or unmix. VASP then calculated the cells in r²SCAN+rVV10 at one k-point, without spin. A cell counts as relaxed if no force is over 0.15 eV/Å. A learned potential proposes how the ions follow a strain or a field, and directions in which it slides are pinned. That can leave one cell's modulus a fifth too high. The moduli are Voigt's averages, an upper bound. Neighbours are counted within 0.4 Å of the sum of their covalent radii but not across four-membered rings, and their means are over the atoms. The mean bond length averages each kind of bond's median. The formation energy is from the elements' crystals and molecules, whose runs had their own cutoff and k-meshes, with no correction. The electrons' responses are plain r²SCAN's. The spectrum is of independent electrons on a finer mesh, with the empty bands raised by HSE06's shift. Tauc's line is fitted where α is 100,000 to 400,000 per cm. The index is at 1550 nm, from that spectrum alone. The index leaves out the defects' absorption, below the Tauc gap or under 0.25 eV in r²SCAN. A nearly gapless cell's index can be a fifth from the others'.", "check_against_measurements": {"summary": "Against measurements on chalcogenide films and glasses, this method's mean error, and its root-mean-square error in a change, were: density 3% low and 4% (32 cases, and 1 with no value); Young's modulus 14% low and 20% (32 cases); index 7% high and 11% (18 cases); dielectric constant κ 4% high and 24% (8 cases, and 2 with no value); Tauc gap 22% low and 29% (27 cases). Over amorphous materials of all sorts, they were 1% high and 2% for 50 bond lengths, and 1% high and 13% for 53 coordination numbers. Between like materials the Tauc gap did no better than predicting no change. There were too few cases to judge dielectric constant κ. No formation energy or thermal conductivity was compared.", "properties": {"density": {"bar": "met", "least_change_taken_as_resolved": "10%"}, "Young's modulus": {"bar": "missed, with an error in a change of 20%, against a bar of 13% and 44% for predicting no change", "least_change_taken_as_resolved": "22%"}, "refractive index": {"bar": "missed, with an error in a change of 11%, against a bar of 3.5% and 22% for predicting no change", "least_change_taken_as_resolved": "13%"}, "mean bond length": {"bar": "missed, with an error in a change of 2.7% among films, against a bar of 2% and 22% for predicting no change", "least_change_taken_as_resolved": "4%"}, "mean coordination number": {"bar": "missed, with an error in a change of 13% (15% among films), against a bar of 10% and 69% for predicting no change", "least_change_taken_as_resolved": "17%"}}, "failed": {"Tauc gap, between like materials": "an error in a change of 29%, against a bar of 9% and 24% for predicting no change"}}, "atoms_in_the_cell": {"Si": 47, "Te": 53}, "density_g_per_cm3": 4.048, "youngs_modulus_gpa": 24.262, "mean_coordination": 2.94, "mean_bond_length_angstrom": 2.486, "formation_energy_ev_per_atom": 0.042, "static_dielectric_constant": 10.545, "refractive_index": 2.969, "tauc_gap_ev": 1.289, "bulk_modulus_gpa": 15.371, "shear_modulus_gpa": 9.807, "electronic_dielectric_constant": 8.336, "hse06_gap_between_levels_at_gamma_ev": 0.935, "failures": [], "structure_from_the_learned_potential": {"cubic_cell_side_angstrom": 14.867, "positions_angstrom": {"Si": [[10.378, 13.946, 5.927], [13.831, 2.298, 5.389], [12.032, 12.299, 5.815], [1.795, 13.631, 7.647], [0.153, 12.259, 3.117], [11.162, 1.053, 7.05], [11.406, 10.441, 13.488], [2.932, 6.041, 2.635], [0.227, 4.284, 5.651], [11.479, 0.95, 2.671], [10.138, 2.032, 8.975], [8.896, 3.035, 12.278], [11.37, 10.198, 4.948], [7.652, 10.815, 14.383], [13.55, 5.474, 7.06], [4.78, 6.334, 5.905], [8.089, 0.951, 9.201], [3.346, 7.048, 10.635], [4.556, 4.526, 1.808], [14.688, 2.151, 8.956], [4.832, 11.349, 0.862], [13.821, 13.411, 4.763], [5.017, 12.353, 7.482], [14.129, 0.584, 14.844], [3.328, 6.804, 13.696], [2.513, 13.412, 9.862], [7.648, 5.075, 0.433], [8.539, 12.978, 6.975], [2.096, 0.425, 11.151], [3.36, 6.19, 7.725], [13.554, 0.651, 3.755], [13.519, 1.022, 7.319], [2.24, 4.27, 6.902], [11.358, 8.37, 6.395], [14.296, 13.276, 13.873], [2.063, 2.343, 8.238], [8.439, 10.654, 6.7], [1.285, 2.674, 1.623], [11.55, 2.807, 5.501], [1.599, 12.565, 13.234], [11.351, 4.808, 6.608], [9.675, 8.984, 7.926], [0.288, 0.617, 2.104], [6.439, 13.87, 6.363], [14.451, 13.759, 7.018], [9.953, 9.2, 12.099], [9.98, 6.999, 13.043]], "Te": [[2.98, 14.665, 13.403], [6.841, 4.732, 2.858], [8.66, 2.817, 14.799], [0.263, 2.894, 14.191], [7.872, 7.358, 8.56], [11.04, 1.989, 11.41], [5.166, 5.006, 14.208], [5.842, 14.14, 3.92], [6.113, 9.163, 0.684], [13.186, 8.752, 14.207], [2.094, 13.82, 2.739], [11.202, 9.253, 9.926], [6.696, 1.407, 7.133], [10.555, 3.225, 3.224], [12.412, 12.488, 12.309], [11.599, 0.694, 0.168], [3.397, 2.402, 10.366], [13.701, 7.982, 7.3], [8.948, 10.238, 4.229], [0.632, 4.838, 3.108], [5.004, 13.109, 9.895], [12.808, 9.266, 3.082], [9.933, 11.053, 0.611], [14.258, 4.63, 9.367], [0.445, 9.919, 4.044], [2.781, 0.728, 6.44], [2.326, 8.267, 8.689], [3.727, 7.844, 4.179], [9.85, 14.055, 3.442], [4.211, 3.924, 5.29], [3.735, 2.161, 1.863], [7.285, 6.583, 5.919], [13.078, 11.953, 8.118], [2.416, 10.936, 0.109], [10.706, 6.483, 4.852], [9.819, 4.511, 8.569], [6.935, 1.773, 11.3], [6.023, 10.072, 7.175], [2.002, 7.524, 0.834], [4.948, 5.425, 9.532], [4.502, 8.518, 12.314], [5.045, 11.521, 3.401], [1.341, 11.483, 10.95], [13.508, 12.001, 1.053], [9.172, 7.066, 0.608], [12.41, 6.432, 12.795], [8.321, 5.509, 11.82], [1.697, 5.803, 12.084], [7.809, 10.44, 11.895], [6.28, 12.95, 14.467], [14.461, 0.833, 11.105], [8.792, 13.395, 9.456], [2.781, 11.643, 6.524]]}}, "structure_relaxed_by_dft": {"cubic_cell_side_angstrom": 14.912, "positions_angstrom": {"Si": [[10.444, 13.976, 5.965], [13.859, 2.253, 5.453], [12.084, 12.319, 5.853], [1.801, 13.676, 7.724], [0.165, 12.287, 3.192], [11.208, 1.05, 7.092], [11.513, 10.53, 13.503], [2.862, 6.058, 2.543], [0.222, 4.223, 5.672], [11.57, 0.9, 2.691], [10.191, 2.066, 9.008], [8.968, 3.02, 12.427], [11.391, 10.251, 4.959], [7.716, 10.787, 14.337], [13.555, 5.44, 7.024], [4.753, 6.337, 5.811], [8.138, 1.003, 9.237], [3.118, 7.176, 10.632], [4.569, 4.664, 1.606], [14.711, 2.187, 9.001], [4.949, 11.332, 0.901], [13.875, 13.442, 4.835], [5.077, 12.434, 7.474], [14.237, 0.528, 0.058], [3.02, 6.783, 13.667], [2.542, 13.451, 9.931], [7.777, 5.155, 0.207], [8.598, 13.025, 7.002], [2.131, 0.445, 11.194], [3.346, 6.254, 7.666], [13.626, 0.623, 3.803], [13.559, 0.984, 7.391], [2.245, 4.292, 6.9], [11.356, 8.42, 6.409], [14.404, 13.249, 14.041], [2.046, 2.414, 8.32], [8.479, 10.702, 6.757], [1.325, 2.666, 1.689], [11.574, 2.797, 5.513], [1.668, 12.577, 13.368], [11.346, 4.818, 6.591], [9.681, 8.998, 7.961], [0.358, 0.598, 2.177], [6.52, 13.936, 6.371], [14.501, 13.758, 7.096], [10.084, 9.176, 12.177], [10.146, 7.061, 13.283]], "Te": [[3.009, 14.713, 13.464], [6.823, 4.748, 2.705], [8.679, 2.681, 14.893], [0.251, 2.878, 14.332], [7.868, 7.335, 8.467], [11.087, 2.001, 11.427], [4.945, 5.2, 14.068], [5.897, 14.209, 3.929], [6.226, 9.131, 0.674], [13.346, 8.932, 14.242], [2.135, 13.824, 2.817], [11.245, 8.851, 9.959], [6.741, 1.426, 7.151], [10.601, 3.163, 3.227], [12.533, 12.603, 12.39], [11.703, 0.646, 0.189], [3.346, 2.53, 10.471], [13.716, 7.946, 7.244], [8.947, 10.265, 4.271], [0.569, 4.822, 3.141], [5.033, 13.169, 9.899], [12.818, 9.291, 3.103], [9.963, 11.188, 0.507], [14.112, 4.634, 9.381], [0.433, 9.918, 4.061], [2.833, 0.747, 6.585], [2.274, 8.34, 8.574], [3.674, 7.857, 4.075], [9.969, 14.016, 3.457], [4.158, 3.931, 5.235], [3.785, 2.27, 1.832], [7.269, 6.561, 5.826], [13.137, 11.906, 8.152], [2.514, 10.943, 0.204], [10.676, 6.527, 4.886], [9.9, 4.545, 8.614], [6.995, 1.86, 11.326], [6.045, 10.13, 7.148], [1.63, 7.357, 0.763], [4.803, 5.557, 9.594], [4.15, 8.652, 12.361], [5.183, 11.55, 3.44], [1.351, 11.546, 11.049], [13.495, 12.06, 1.179], [9.575, 6.99, 0.805], [12.597, 6.647, 12.774], [8.51, 5.54, 12.007], [1.333, 6.01, 11.978], [7.883, 10.305, 11.866], [6.346, 12.926, 14.474], [14.544, 0.856, 11.145], [8.831, 13.481, 9.478], [2.834, 11.759, 6.515]]}}, "run_times": ["melt and quench on a learned NEP in LAMMPS, and an anneal on PET-MAD-S 1.6, 6 runs (100 atoms): 819 to 846 s each on 4 vCPUs (AMD EPYC).", "r²SCAN+rVV10 relaxation in VASP, 6 runs (100 atoms): 345 to 950 s each on 16 vCPUs (AMD EPYC, Intel Xeon).", "r²SCAN response to a field in VASP, 4 runs (100 atoms): 1,319 to 2,575 s each on 16 vCPUs (AMD EPYC).", "r²SCAN+rVV10 force constants in VASP, 4 runs (100 atoms): 460 to 742 s each on 16 vCPUs (AMD EPYC).", "r²SCAN+rVV10 elastic constants in VASP, 6 runs (100 atoms): 591 to 1,138 s each on 16 vCPUs (AMD EPYC).", "HSE06 levels in VASP, 4 runs (100 atoms): 125 to 269 s each on 16 vCPUs (AMD EPYC, Intel Xeon).", "r²SCAN optical spectrum in VASP, 4 runs (100 atoms): 526 to 951 s each on 16 vCPUs (AMD EPYC, Intel Xeon)."]}